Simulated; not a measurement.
{"formula": "Sc2PdGa", "space_group": "Pmma", "property": "relaxed structure and formation energy", "method": {"name": "r²SCAN", "program": "dft", "known_error": "On alloys and other crystals with few anions or none in our tests, it missed measured formation enthalpies by 0.05 eV per atom and volumes by 1.5% on average. Its competing phases and elements may have used any of our builds. Put on one zero, their energies agreed within 0.13 meV per atom in nine of ten, but about one magnetic run in fifty ended in another state."}, "notes": ["A learned potential took the relaxation's first steps, and DFT finished it. No distortion of lower symmetry was looked for, except any that an order of spins or orbitals brings, so the crystal may be unstable against one.", "The hull is built from a list of measured and predicted phases of these elements, in the same method. Most of those were relaxed by a learned potential and then loosely by DFT, which in a few left the potential's cell as it was.", "In our tests the cohesive energies of 22 transition metals missed by 0.4 eV per atom on average, and a compound carries its elements' errors in proportion.", "The states at the Fermi level are averaged over about 0.1 eV.", "A label such as Sc1 counts that element's sites, in the structure's order.", "The formation energy is relative to hcp Sc (ferromagnetic in r²SCAN, unlike the real metal; the moments lower that metal by about 40 meV per Sc atom), fcc Pd (ferromagnetic in r²SCAN, unlike the real metal; the moments lower that metal by about 10 meV per Pd atom) and α-Ga."], "structure": {"cell": {"a": 4.665, "b": 3.271, "c": 9.605}, "sites": [["Sc", "2e", 0.25, 0, 0.1118], ["Sc", "2e", 0.25, 0, 0.6151], ["Pd", "2f", 0.25, 0.5, 0.8421], ["Ga", "2f", 0.25, 0.5, 0.3546]], "relaxed_in": "r²SCAN", "before_relaxation": {"source": "a calculated one from the Alexandria database", "space_group": "Pmma", "cell": {"a": 4.713, "b": 3.28, "c": 9.601}, "sites": [["Sc", "2e", 0.25, 0, 0.1126], ["Sc", "2e", 0.25, 0, 0.6162], ["Pd", "2f", 0.25, 0.5, 0.8467], ["Ga", "2f", 0.25, 0.5, 0.3572]]}}, "values": {"formation_energy_eV_per_atom": -0.794, "energy_above_hull_meV_per_atom": 1, "cohesive_energy_eV_per_atom": 4.54, "band_gap_eV": 0.0, "states_at_fermi_level_per_eV_per_atom": 0.51, "unenhanced_sommerfeld_coefficient_mJ_per_K2_per_mol_of_atoms": 1.2, "density_g_per_cm3": 6.03, "volume_Å3_per_atom": 18.32, "magnetic_order": "none", "dimensions_of_bonding": 3, "is_polar": false, "nearest_neighbours_Å": {"Sc–Pd": 2.73, "Sc–Ga": 2.85}, "neighbours": {"Sc1": "2 Ga at 2.85 Å, 6 Pd (4 at 2.88 and 2 at 3.06 Å) and 6 Sc (2 at 3.17, 2 at 3.27 and 2 at 3.51 Å)", "Sc2": "2 Pd at 2.73 Å, 6 Ga (4 at 2.86 and 2 at 2.99 Å) and 6 Sc (2 at 3.21, 2 at 3.27 and 2 at 3.51 Å)", "Pd": "8 Sc (2 at 2.73, 4 at 2.88 and 2 at 3.06 Å), 2 Ga at 3.00 Å and 2 Pd at 3.27 Å [distorted anticuboctahedron]", "Ga": "8 Sc (2 at 2.85, 4 at 2.86 and 2 at 2.99 Å), 2 Pd at 3.00 Å and 2 Ga at 3.27 Å"}, "lowest_mixture_of_other_formulas": [{"formula": "Sc4Pd3Ga", "space_group": "R-3m", "share_of_atoms": 0.667, "formation_energy_eV_per_atom": -0.851, "structure_is_from": "Alexandria"}, {"formula": "ScGa", "space_group": "Cmcm", "share_of_atoms": 0.333, "formation_energy_eV_per_atom": -0.683, "structure_is_from": "the Materials Project"}], "energy_above_that_mixture_meV_per_atom": 1}, "notes_on_the_results": {"notes": ["Another structure of this formula, one from OQMD in space group P4/mmm, lies 4 meV per atom above the crystal, which counts as a tie, and has nearly the same volume.", "No lower state came from starting with parallel spins."]}, "run_times": {"relaxation_and_ground_state": ["The learned potential PET-MAD, first guess at the structure, which DFT may not use (8 atoms): 9 s on 4 vCPUs (AMD EPYC).", "r²SCAN single point, 5 runs (8 atoms): from 9 s (216 k-points, light settings) to 18 s (616 k-points) on 4 vCPUs, summing to 62 s.", "r²SCAN relaxation (8 atoms, 270 k-points, 7 steps): 11 s on 16 vCPUs (AMD EPYC).", "r²SCAN single point with band energies (8 atoms, 288 k-points, bands at 269 k-points): 10 s on 16 vCPUs (AMD EPYC).", "Together these used 10 vCPU-minutes."]}}